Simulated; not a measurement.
{"formula": "Ca8N5", "space_group": "F-43m", "property": "electric field gradients and quadrupole couplings", "method": {"name": "r²SCAN", "program": "dft", "known_error": "In our tests on 74 crystals, none a known magnet or with a U, 83 quadrupole couplings lay typically 10% from the measured ones, but small ones can be far off, and in four salts with nearly degenerate d orbitals Fe's Mössbauer splittings were mostly 1.6 to 3 times too large."}, "notes": ["The gradients are for atoms at rest. Vzz is the tensor's principal value of largest size. A coupling is the size of eQVzz/h, for the isotope's tabulated quadrupole moment Q (Stone, IAEA, INDC(NDS)-0833, 2021). A site's number counts its element's sites in the structure's order.", "The gradients are those of the magnetic state, whose order, uneven filling of the orbitals or slight distortion can give a site a gradient or an asymmetry that the structure's symmetry forbids. Where it makes a site's atoms differ, the largest is given. An NQR line leaves out the hyperfine field of that order, which would split it.", "The remaining notes are on the crystal's structure and ground state.", "r²SCAN can give a metal moments that are too large, or that the real one lacks, and can choose the wrong order."], "caution": "Some of these results are doubtful; see the notes after them.", "values": {"sites": {"Ca1": {"Vzz_1e21_V_per_m2": -3.35, "asymmetry": 0.0, "isotope": "43Ca", "quadrupole_coupling_size_MHz": 3.3, "highest_NQR_line_MHz": 0.707}, "Ca2": {"Vzz_1e21_V_per_m2": 2.36, "asymmetry": 0.0, "isotope": "43Ca", "quadrupole_coupling_size_MHz": 2.32, "highest_NQR_line_MHz": 0.498}, "N1": {"Vzz_1e21_V_per_m2": 0.0}, "N2": {"Vzz_1e21_V_per_m2": -1.55, "asymmetry": 0.0, "Vzz_axis": "along ⟨111⟩", "isotope": "14N", "quadrupole_coupling_size_MHz": 0.765, "highest_NQR_line_MHz": 0.574}}}, "structure": {"cell": {"a": 10.195}, "sites": [["Ca", "16e", 0.1349, 0.1349, 0.1349], ["Ca", "16e", 0.6093, 0.6093, 0.6093], ["N", "4a", 0, 0, 0], ["N", "16e", 0.3776, 0.3776, 0.3776]], "relaxed_in": "r²SCAN", "starting_structure": "a calculated one from the Alexandria database"}, "ground_state": {"method": "r²SCAN", "program": "dft", "energy_above_hull_meV_per_atom": 44, "magnetic_order": "ferromagnetic", "kind_of_order_is_decided_in_this_method": false}, "notes_on_the_results": {"notes": ["By Löwdin's projections, N2's p orbital along the axis of Vzz holds 1.46 electrons, and the two across it 1.44 each on average. These counts move charge from anions to cations, so they compare only between sites with like neighbours, and to about 0.03 electron. In our tests an imbalance of under 0.2 electron followed the gradient poorly.", "At Ca1 and Ca2, a coarser mesh of k-points may change the gradient by up to a quarter, or by 0.04 × 10²¹ V/m² where it is small.", "The remaining notes are on the crystal's structure and ground state.", "The magnetic order is undecided, since a rougher run with opposed spins, which are slight within the atomic spheres, ended near or below parallel spins and wasn't followed up.", "The ground state's bands, in r²SCAN, touch or overlap only slightly, and that functional can close a real gap."]}, "run_times": {"this_property": ["r²SCAN single point with electric field gradients (13 atoms, 9×9×9 k-mesh, spin-polarised): 22 s on 16 vCPUs (AMD EPYC).", "r²SCAN single point with electric field gradients (13 atoms, 7×7×7 k-mesh, spin-polarised): 37 s on 4 vCPUs (AMD EPYC).", "r²SCAN single point (13 atoms, 7×7×7 k-mesh, spin-polarised): 61 s on 4 vCPUs (AMD EPYC).", "Together these used 12 vCPU-minutes."]}}